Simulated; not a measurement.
{"formula": "CoTi(PO4)2", "space_group": "P-1", "property": "band gap and magnetic moments under pressure", "method": {"name": "r²SCAN+U (U = 2.3 eV on Co and 1.4 eV on Ti), from cells of slightly less and more volume with the shape and atoms relaxed, at 0 K", "program": "dft", "known_error": "In our tests of r²SCAN on nine mostly stiff crystals without moments, the gap's dE/d ln V was on average 1.0 eV from the measured one and its dE/dP 7 meV per GPa, though a soft crystal's error per GPa can be many times that, and those tests say nothing of a magnet's slopes."}, "notes": ["The remaining notes are on the crystal's structure and ground state.", "In our tests on oxides, the gap in r²SCAN with a U missed measured ones by 0.5 eV on average, and was about as often too wide as too narrow.", "r²SCAN+U can choose the wrong magnetic order, or give one to a crystal that really has none.", "With a U, an order of the d orbitals can distort a crystal far more than it really does."], "caution": "Some of these results are doubtful; see the notes after them.", "structure": {"cell": {"a": 4.857, "b": 5.846, "c": 9.832, "alpha": 90.08, "beta": 90.81, "gamma": 90.38}, "sites": [["Co", "2i", 0.0504, 0.2489, 0.2732], ["Ti", "2i", 0.4535, 0.2497, 0.7739], ["P", "2i", 0.1275, 0.7496, 0.4057], ["P", "2i", 0.4243, 0.7503, 0.9061], ["O", "2i", 0.1622, 0.7469, 0.5564], ["O", "2i", 0.1769, 0.2474, 0.6373], ["O", "2i", 0.2689, 0.2453, 0.1063], ["O", "2i", 0.2782, 0.5499, 0.3312], ["O", "2i", 0.2798, 0.9581, 0.8352], ["O", "2i", 0.2833, 0.9498, 0.3333], ["O", "2i", 0.2841, 0.5423, 0.8315], ["O", "2i", 0.3471, 0.7465, 0.0578]], "relaxed_in": "r²SCAN+U (U = 2.3 eV on Co and 1.4 eV on Ti)", "starting_structure": "a calculated one from the Materials Project"}, "values": {"gap_slope_with_pressure_meV_per_GPa": -13.8, "gap_slope_with_log_volume_eV": 0.82, "least_direct_gap_slope_with_log_volume_eV": 0.79, "log_moment_slope_with_log_volume": -0.01, "hydrostatic_bulk_modulus_GPa": 59.3}, "ground_state": {"method": "r²SCAN+U", "program": "dft", "energy_above_hull_meV_per_atom": 34, "band_gap_eV": 2.65, "magnetic_order": "antiferromagnetic"}, "notes_on_the_results": {"notes": ["With 2% less and more volume (steps of 0.02 in ln V), and the shape and atoms relaxed, in the same magnetic order, the pressure changes by +1.23 and −1.14 GPa, which is a bulk modulus of 59.3 GPa. Each 1% of volume changes a by 0.33%, b by 0.40% and c by 0.27%, and the angles too.", "The r²SCAN+U gap changes by −16 meV when squeezed and by +17 meV when stretched, so dE/d ln V is 0.82 eV and dE/dP is −13.8 meV per GPa.", "The least direct gap changes by −17 meV when squeezed and by +14 meV when stretched, so its dE/d ln V is 0.79 eV and its dE/dP is −13.2 meV per GPa.", "The integral of the spin density's size, which is 0.25 μB per atom, changes by +0.01% when squeezed and by −0.02% when stretched, so d ln m/d ln V is −0.01.", "A slope of under 1 eV in the volume is within the method's error, so even its sign is unsure.", "The remaining notes are on the crystal's structure and ground state.", "The crystal's structure is within 0.1 Å of space group P2_1/m.", "The crystal's relaxation began in space group P2_1/m with 24 atoms in the primitive cell, and didn't keep that symmetry."]}, "run_times": {"this_property": ["r²SCAN+U relaxation in a fixed cell, 9 runs (48 atoms, 72 k-points, spin-polarised): from 2.6 min (4 steps) to 5.4 min (8 steps) on 16 vCPUs (AMD EPYC), summing to 35 min.", "r²SCAN+U single point with band energies, 3 runs (48 atoms, 72 k-points, bands at 50 k-points, spin-polarised): 49 s to 1.8 min each on 16 vCPUs (AMD EPYC), summing to 4.0 min.", "Together these used 10 vCPU-hours."]}}